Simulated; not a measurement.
{"formula": "BaEu2ZnO5", "space_group": "Pnma", "property": "a calculation that gave no result", "of": "the electronic and static permittivities, Born charges and optical vibrations at Γ", "method": {"name": "the dielectric response, starting from the crystal as relaxed in r²SCANh", "program": "our DFT code", "in_general": "Perturbation theory gives the electronic permittivity and, except in most magnets, the Born charges. Where it can't take the ground state's functional, another stands in. Harmonic vibrations give the ions' part. Against measurements, r²SCAN's electronic permittivity was typically 5% off (HSE06's 2%), at worst 31% high or 66% low, and the top frequency 3%. Across 120 crystals, r²SCAN's static permittivity was typically 4% off below 20, and 21% above. Our DFT code gives the electrons' response and force constants. A repeat uses VASP. Our own scripts take slopes where runs give only forces or Berry phases, impose symmetry and sum rules, find the modes, and apply Gonze and Lee's formulas."}, "notes": ["Its times may leave out other runs that it had begun."], "structure": {"cell": {"a": 12.496, "b": 5.769, "c": 7.175}, "sites": [["Ba", "4c", 0.0999, 0.25, 0.0739], ["Eu", "4c", 0.2089, 0.25, 0.6175], ["Eu", "4c", 0.4261, 0.25, 0.896], ["Zn", "4c", 0.3504, 0.25, 0.3064], ["O", "4c", 0.4013, 0.25, 0.5667], ["O", "8d", 0.0657, 0.5051, 0.6681], ["O", "8d", 0.2251, 0.0038, 0.3536]], "relaxed_in": "r²SCANh", "starting_structure": "a measured one from the Crystallography Open Database"}, "notes_on_the_results": {"notes": ["The electrons did not reach self-consistency."]}, "run_times": {"this_calculation": ["Our DFT code, r²SCAN single point, 3 runs (72 atoms, spin-polarised): from 27 s (8 k-points) to 1.7 min (64 k-points) on 16 vCPUs (AMD EPYC), summing to 3.3 min.", "Our DFT code, r²SCAN relaxation (72 atoms, 24 k-points, spin-polarised, 5 steps): 63 s on 16 vCPUs (AMD EPYC).", "Our DFT code, r²SCAN single point with band energies, 2 runs (72 atoms, 54 k-points, spin-polarised): 3.4 min (bands at 22 k-points) and 3.8 min (bands at 72 k-points) on 16 vCPUs (AMD EPYC).", "Our DFT code, r²SCAN single point with Berry-phase polarisation, 20 runs (72 atoms, 72 k-points, spin-polarised): 15 to 70 min each on 32 vCPUs, summing to 16 h.", "Our DFT code, r²SCAN single point with Berry-phase polarisation, with its SCF unconverged, 41 runs (72 atoms, 72 k-points, spin-polarised): 25 min to 2.0 h each on 32 vCPUs, summing to 39 h.", "Together these used 1777 vCPU-hours."]}}